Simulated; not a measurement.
{"formula": "PbO", "space_group": "P4/nmm", "property": "relaxed structure and ground state", "method": {"name": "HSEsol", "program": "dft", "in_general": "The crystal is relaxed with density functional theory in a plane-wave PAW code, using HSEsol, a hybrid of PBEsol with a quarter of exact exchange at short range, with spin. DFT starts from a learned potential's guess (PET-MAD or PET-OMat) where that lies near the starting structure, and from the starting structure too where the guess goes far. A few collinear magnetic orders are tried wherever a moment survives, and the relaxation keeps the starting symmetry unless such an order lowers it. All this is at 0 K, for perfectly ordered crystals, without zero-point energy, spin–orbit coupling, a Hubbard U or long-range dispersion forces. Here r²SCAN relaxes each crystal first and searches its magnetic orders. HSEsol then relaxes it again on a coarser k-mesh, and its energy is corrected to the usual mesh by the change that r²SCAN shows between the two. In HSE06, where we tested it, that leaves an error of about 2 meV per atom in an insulator, and up to 20 in a metal. Where both functionals give a crystal no moments and a gap of over 0.15 eV, and r²SCAN shows that the coarser mesh displaces its structure, that is corrected in the same way.", "caveats": ["Spin–orbit coupling, which is left out, may narrow this gap. In our tests on 186 insulators with lead, pooled over methods from PBE and r²SCAN to hybrids and G₀W₀, it took 0.3 eV off the gap in the median, and up to 1.4.", "HSEsol keeps HSE06's screening length, which HSE06's authors chose partly by its agreement with 13 solids' measured band gaps, and this crystal may have been among them."]}, "structure": {"origin_choice": 2, "cell": {"a": 3.935, "c": 5.22}, "sites": [["Pb", "2c", 0.25, 0.25, 0.2254], ["O", "2a", 0.75, 0.25, 0]], "relaxed_in": "HSEsol", "starting_structure": "a measured one from the Crystallography Open Database", "before_relaxation": {"space_group": "P4/nmm", "origin_choice": 2, "cell": {"a": 3.974, "c": 5.022}, "sites": [["Pb", "2c", 0.25, 0.25, 0.2356], ["O", "2a", 0.75, 0.25, 0]]}}, "values": {"volume_Å3_per_atom": 20.21, "density_g_per_cm3": 9.17, "formation_energy_eV_per_atom": -1.08, "band_gap_eV": 2.02, "least_direct_gap_eV": 3.01, "magnetic_order": "none"}, "measured": ["Measured at 295 K: a = 3.974 Å and c = 5.022 Å (Boher et al., Journal of Solid State Chemistry, 1985; COD 9012701). The relaxed volume is 1.9% larger. In the measured cell, the relaxed fractional coordinates put every atom within 0.06 Å of its measured place."], "notes_on_the_results": {"notes": ["Relaxed PbO: space group P4/nmm, 4 atoms in the primitive cell, 20.21 Å³ per atom, 9.17 g/cm³", "Neighbours: Pb has 4 O at 2.29 Å [PbO₄, all to one side, with angles of 75 and 118°]. O has 4 Pb at 2.29 Å. The shortest Pb–Pb distance is 3.64 Å.", "The strongest bonds, judged by their lengths, form layers, and the shortest contact between those is Pb–Pb at 4.00 Å.", "Formation energy: −1.080 eV per atom, from fcc Pb (space group Fm-3m) and O₂ molecules.", "Magnetism: no moments.", "r²SCAN had relaxed the crystal to 21.19 Å³ per atom.", "Band gap (HSEsol): 2.02 eV, indirect, from Γ to M. The least direct gap is 3.01 eV, at Γ. Spin–orbit coupling, which is left out, may narrow this gap. In our tests on 186 insulators with lead, pooled over methods from PBE and r²SCAN to hybrids and G₀W₀, it took 0.3 eV off the gap in the median, and up to 1.4. On this structure r²SCAN's gap is 1.72 eV, and its least direct gap is 2.64 eV."]}, "run_times": {"this_calculation": ["r²SCAN single point, 3 runs (4 atoms): from 2 s (490 k-points) to 12 s (96 k-points, spin-polarised) on 4 vCPUs, summing to 16 s.", "r²SCAN relaxation, 2 runs (4 atoms): 11 s (490 k-points, 3 steps) and 14 s (96 k-points, 9 steps) on 4 vCPUs (AMD EPYC).", "HSEsol relaxation (4 atoms, 64 k-points, 7 steps): 68 s on 16 vCPUs (Intel Xeon).", "r²SCAN single point with band energies, 2 runs (4 atoms, 96 k-points): 1 s (bands at 6 k-points) and 2 s (bands at 89 k-points) on 4 vCPUs (AMD EPYC).", "HSEsol single point (4 atoms, 108 k-points): 7 s on 16 vCPUs (Intel Xeon).", "Together these used 23 vCPU-minutes."]}}